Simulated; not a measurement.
{"formula": "Cs2CaV2O7", "space_group": "P2_1/c", "property": "band gap", "method": {"name": "HSE06, without phonons or spin–orbit coupling, but for the values that name the coupling", "program": "dft"}, "values": {"band_gap_eV": 5.09, "gap_type": "direct", "valence_top_at": "Γ", "conduction_bottom_at": "Γ", "least_direct_gap_eV": 5.09, "band_gap_with_spin_orbit_eV": 5.09}, "structure": {"cell": {"a": 10.603, "b": 6.117, "c": 15.346, "beta": 117.21}, "sites": [["Cs", "4e", 0.0079, 0.2288, 0.1428], ["Cs", "4e", 0.4653, 0.2273, 0.3266], ["Ca", "4e", 0.2651, 0.2428, 0.5165], ["V", "4e", 0.1648, 0.7374, 0.1339], ["V", "4e", 0.3303, 0.7311, 0.3788], ["O", "4e", 0.0129, 0.2151, 0.431], ["O", "4e", 0.1984, 0.6928, 0.7569], ["O", "4e", 0.2269, 0.5541, 0.5928], ["O", "4e", 0.2457, 0.0002, 0.6331], ["O", "4e", 0.2846, 0.0166, 0.9042], ["O", "4e", 0.3201, 0.5735, 0.9521], ["O", "4e", 0.4906, 0.7222, 0.3807]], "relaxed_in": "r²SCAN", "starting_structure": "a calculated one from the Materials Project"}, "ground_state": {"method": "r²SCAN", "program": "dft", "energy_above_hull_meV_per_atom": 0, "band_gap_eV": 3.86, "magnetic_order": "none"}, "notes_on_the_results": {"notes": ["Spin–orbit coupling doesn't change the gap in r²SCAN on this structure, and so is taken not to change HSE06's."], "on_the_method": {"known_error": "In our tests on 35 oxides of early transition metals to which it gave over 4 eV, HSE06's gap was always wider than the measured one, mostly an edge of absorption, by 1.0 eV on average."}}, "run_times": {"this_property": ["HSE06 single point with band energies (48 atoms, 9 k-points, bands at 9 k-points): 53 s on 32 vCPUs (AMD EPYC).", "r²SCAN+SOC single point with band energies (48 atoms, 12 k-points, with a search for the band edges over many further k-points): 52 s on 16 vCPUs (AMD EPYC).", "Together these used 42 vCPU-minutes.", "Of these, the runs added for a study of the band edges with spin–orbit coupling (methods run: r²SCAN+SOC) used 14 vCPU-minutes.", "A calculation may also rest on runs that weren't added for it."]}}